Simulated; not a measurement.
{"formula": "Sr2Rh4ZnGa3", "space_group": "P-4m2", "property": "relaxed structure and formation energy", "method": {"name": "r²SCAN", "program": "dft", "known_error": "On alloys and other crystals with few anions or none in our tests, it missed measured formation enthalpies by 0.05 eV per atom and volumes by 1.5% on average. Its competing phases and elements may have used any of our builds. Put on one zero, their energies agreed within 0.13 meV per atom in nine of ten, but about one magnetic run in fifty ended in another state."}, "notes": ["A learned potential took the relaxation's first steps, and DFT finished it. No distortion of lower symmetry was looked for, except any that an order of spins or orbitals brings, so the crystal may be unstable against one.", "The hull is built from a list of measured and predicted phases of these elements, in the same method. Most of those were relaxed by a learned potential and then loosely by DFT, which in a few left the potential's cell as it was.", "In our tests the cohesive energies of 22 transition metals missed by 0.4 eV per atom on average, and a compound carries its elements' errors in proportion.", "The states at the Fermi level are averaged over about 0.1 eV.", "A label such as Rh1 counts that element's sites, in the structure's order.", "The formation energy is relative to fcc Sr (ferromagnetic in r²SCAN, unlike the real metal; the moments lower that metal by about 8 meV per Sr atom), fcc Rh, hcp Zn and α-Ga.", "Our list of phases has no other structure of this formula, so none was compared."], "structure": {"cell": {"a": 4.353, "c": 9.97}, "sites": [["Sr", "2g", 0, 0.5, 0.2429], ["Rh", "1a", 0, 0, 0], ["Rh", "1b", 0.5, 0.5, 0], ["Rh", "2g", 0, 0.5, 0.6238], ["Zn", "1c", 0.5, 0.5, 0.5], ["Ga", "1d", 0, 0, 0.5], ["Ga", "2g", 0, 0.5, 0.8786]], "relaxed_in": "r²SCAN", "before_relaxation": {"source": "a calculated one from the Alexandria database", "space_group": "P-4m2", "cell": {"a": 4.389, "c": 10.077}, "sites": [["Sr", "2g", 0, 0.5, 0.2433], ["Rh", "1a", 0, 0, 0], ["Rh", "1b", 0.5, 0.5, 0], ["Rh", "2g", 0, 0.5, 0.6258], ["Zn", "1c", 0.5, 0.5, 0.5], ["Ga", "1d", 0, 0, 0.5], ["Ga", "2g", 0, 0.5, 0.8783]]}}, "values": {"formation_energy_eV_per_atom": -0.67, "energy_above_hull_meV_per_atom": 20, "cohesive_energy_eV_per_atom": 4.2, "band_gap_eV": 0.0, "states_at_fermi_level_per_eV_per_atom": 0.37, "unenhanced_sommerfeld_coefficient_mJ_per_K2_per_mol_of_atoms": 0.87, "density_g_per_cm3": 7.57, "volume_Å3_per_atom": 18.89, "magnetic_order": "none", "dimensions_of_bonding": 3, "is_polar": false, "nearest_neighbours_Å": {"Rh–Ga": 2.49, "Rh–Zn": 2.5, "Sr–Rh": 3.26}, "neighbours": {"Sr": "8 Rh (4 at 3.26 and 4 at 3.35 Å), 6 Ga (4 at 3.31 and 2 at 3.36 Å) and 2 Zn at 3.36 Å", "Rh1 and Rh2": "4 Ga at 2.49 Å, 4 Rh at 3.08 Å and 4 Sr at 3.26 Å [distorted cuboctahedron]", "Rh3": "2 Zn at 2.50 Å, 3 Ga (2 at 2.50 and 1 at 2.54 Å) and 4 Sr at 3.35 Å", "Zn": "4 Rh at 2.50 Å, 4 Ga at 3.08 Å and 4 Sr at 3.36 Å", "Ga1": "4 Rh at 2.50 Å, 4 Zn at 3.08 Å and 4 Sr at 3.36 Å", "Ga2": "5 Rh (4 at 2.49 and 1 at 2.54 Å) and 4 Sr at 3.31 Å"}, "shortest_distances_of_other_pairs_Å": {"Ga–Ga": 3.92}, "lowest_mixture_of_other_formulas": [{"formula": "SrRhGa", "space_group": "P4/nmm", "share_of_atoms": 0.6, "formation_energy_eV_per_atom": -0.699, "structure_is_from": "OQMD"}, {"formula": "Rh2ZnGa", "space_group": "Fm-3m", "share_of_atoms": 0.4, "formation_energy_eV_per_atom": -0.676, "structure_is_from": "the Materials Project"}], "energy_above_that_mixture_meV_per_atom": 20}, "notes_on_the_results": {"notes": ["No lower state came from starting with parallel or opposed spins."]}, "run_times": {"relaxation_and_ground_state": ["The learned potential PET-MAD, first guess at the structure, which DFT may not use (10 atoms): 10 s on 4 vCPUs (AMD EPYC).", "r²SCAN single point, 9 runs (10 atoms): from 13 s (64 k-points, spin-polarised) to 30 s (192 k-points, spin-polarised, light settings) on 4 vCPUs (AMD EPYC), summing to 2.9 min.", "r²SCAN single point, 3 runs (20 atoms, spin-polarised, light settings): from 18 s (98 k-points) to 25 s (96 k-points) on 16 vCPUs (AMD EPYC), summing to 62 s.", "r²SCAN relaxation (10 atoms, 196 k-points, 5 steps): 26 s on 4 vCPUs (AMD EPYC).", "r²SCAN relaxation (10 atoms, 486 k-points, 4 steps): 17 s on 16 vCPUs (AMD EPYC).", "r²SCAN single point with band energies (10 atoms, 256 k-points, bands at 126 k-points): 20 s on 16 vCPUs (AMD EPYC).", "Together these used 40 vCPU-minutes."]}}